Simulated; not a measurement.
{"material": "amorphous Hf₀.₅Y₀.₅O₁.₀₇N₀.₄₆ on 4H-SiC", "family": "amorphous insulators on GaN and silicon carbide", "design": {"channel": "4H-SiC", "host": "Hf", "guest": "Y", "share": 0.5, "nitrogen": 0.3}, "what": "one cell of amorphous Hf₀.₅Y₀.₅O₁.₀₇N₀.₄₆", "formula": "Hf20Y20N18O43", "method": "Quenched from the melt with the learned potential PET-MAD, which also gave the vibrations, and relaxed with its cell in r²SCAN (our DFT code). The gap with vibrations is from one snapshot, so its difference from the gap at rest is noisy. A gap is at Γ. It passes over one filled level for every 20 anions, and up to as many empty ones that are spread over fewer than ten atoms. The optical permittivity is from r²SCAN in VASP.", "check_against_measurements": {"summary": "Barriers for holes were compared with 18 photoemission values from three groups, mostly of simple oxides on GaN. A change of insulator within one group's values was 0.63 eV off, against 1.03 eV for predicting no change, but among the metal oxides alone it was hardly better than predicting no change. Barriers for electrons failed the same check (1.6 eV off, no better than no change), and oxynitrides, the interface's own dipole and the other properties are unchecked.", "properties": {"barrier for holes": {"bar": "missed, with an error in a change of 0.63 eV, where 0.5 was allowed and predicting no change gives 1.03", "least_change_taken_as_resolved": "0.65 eV"}}, "failed": {"barrier for electrons": "an error in a change of 1.63 eV, against a bar of 0.50 and 1.60 for predicting no change"}}, "known_limit": "Against 12 measured cases on GaN and SiC, ten of this method's conduction edges were within about 0.8 eV, as often high as low. MgO's was about 3 eV too low, and that of an oxide of Al and Ti 1.5 eV too high. So a change in the barrier for electrons between insulators was no better than predicting none.", "caveats": ["By our own rule, a cell is partly crystallised if its cations' strongest Bragg peak is over half a perfect crystal's. Glassy ones have 0.15 to 0.4 of it, and some lie between.", "The hybrid's gaps of these glasses can miss those of real films by about 2 eV either way. Silica's is 9.9 eV against a measured 8.9 (Afanas'ev and Stesmans, 2000), and MgO's barriers on GaN are 2.3 eV for holes and 0.1 for electrons, against a measured 1.2 and 2.8 (Supardan and colleagues, 2019)."], "quench_ps": 13.8, "partly_crystallised": false, "density_g_cm3": 7.217, "optical_permittivity_zz": 4.726, "gap_ev": {"r2scan": 3.011, "hse06": 3.791, "dielectric_dependent_pbe0": 4.228, "dielectric_dependent_pbe0_with_vibrations": 3.952}, "cations": {"Hf": {"anions_around": 5.8, "median_bond_angstrom": 2.112}, "Y": {"anions_around": 6.35, "median_bond_angstrom": 2.339}}, "largest_force_left_ev_angstrom": 0.042, "structure_from_learned_potential": {"lattice_angstrom": [[11.317, 0.0, 0.0], [0.0, 11.317, 0.0], [0.0, 0.0, 11.317]], "sites_fractional": [["O", 0.8841, 0.8862, 0.5448], ["Hf", 0.001, 0.8431, 0.4219], ["Hf", 0.8452, 0.2878, 0.1289], ["Hf", 0.7925, 0.7362, 0.9642], ["O", 0.369, 0.6993, 0.7055], ["O", 0.6442, 0.6297, 0.9598], ["O", 0.152, 0.883, 0.1514], ["Hf", 0.3468, 0.3019, 0.2875], ["Hf", 0.2341, 0.0591, 0.7841], ["Y", 0.0734, 0.0449, 0.2329], ["O", 0.5735, 0.8913, 0.6794], ["N", 0.8251, 0.3441, 0.9594], ["Hf", 0.1092, 0.2262, 0.9639], ["Y", 0.9872, 0.4997, 0.9516], ["O", 0.8898, 0.6263, 0.0877], ["O", 0.7204, 0.7298, 0.6411], ["O", 0.038, 0.3386, 0.8427], ["O", 0.1263, 0.6314, 0.0274], ["Hf", 0.3807, 0.1911, 0.5981], ["N", 0.5173, 0.1114, 0.9874], ["Y", 0.3798, 0.071, 0.1128], ["Hf", 0.5862, 0.7751, 0.5185], ["O", 0.4843, 0.1267, 0.7457], ["O", 0.2352, 0.1807, 0.1992], ["N", 0.7069, 0.8745, 0.8733], ["Y", 0.9527, 0.6552, 0.6713], ["O", 0.1443, 0.3934, 0.0509], ["Y", 0.8949, 0.3423, 0.4522], ["O", 0.7694, 0.1134, 0.0918], ["Hf", 0.4127, 0.5135, 0.6481], ["N", 0.0592, 0.0915, 0.8374], ["O", 0.0439, 0.2113, 0.3626], ["Y", 0.5058, 0.7702, 0.1058], ["O", 0.7674, 0.0711, 0.6328], ["O", 0.3124, 0.4698, 0.7968], ["N", 0.2961, 0.0195, 0.6115], ["N", 0.9004, 0.9491, 0.2943], ["Hf", 0.0872, 0.3205, 0.2245], ["O", 0.3032, 0.2028, 0.4403], ["O", 0.8517, 0.5986, 0.8394], ["N", 0.4209, 0.9121, 0.2212], ["Y", 0.2561, 0.6569, 0.8667], ["Y", 0.1351, 0.4057, 0.6816], ["O", 0.782, 0.1992, 0.3636], ["Y", 0.5394, 0.484, 0.0671], ["N", 0.2092, 0.8712, 0.7946], ["Hf", 0.6534, 0.2197, 0.9913], ["O", 0.2758, 0.1514, 0.9423], ["O", 0.5618, 0.1612, 0.5057], ["Hf", 0.8093, 0.9463, 0.1391], ["O", 0.4805, 0.1658, 0.2657], ["N", 0.9921, 0.6931, 0.3166], ["Y", 0.9001, 0.2137, 0.7713], ["N", 0.9284, 0.8551, 0.0437], ["O", 0.259, 0.495, 0.5559], ["N", 0.0075, 0.1912, 0.1047], ["O", 0.3827, 0.384, 0.1242], ["N", 0.7198, 0.4357, 0.3892], ["N", 0.6596, 0.3245, 0.153], ["Hf", 0.0411, 0.7395, 0.1451], ["N", 0.3814, 0.6157, 0.0227], ["N", 0.2152, 0.426, 0.2938], ["O", 0.9194, 0.8191, 0.7726], ["O", 0.5603, 0.6032, 0.2152], ["O", 0.2253, 0.6569, 0.2477], ["Hf", 0.6298, 0.2826, 0.3229], ["Y", 0.7815, 0.0247, 0.4395], ["Y", 0.7103, 0.464, 0.8192], ["Y", 0.1319, 0.1281, 0.5134], ["N", 0.9325, 0.4096, 0.2433], ["Hf", 0.2595, 0.527, 0.1254], ["Y", 0.4609, 0.0142, 0.3972], ["O", 0.5671, 0.3602, 0.9109], ["Hf", 0.7683, 0.8901, 0.7003], ["O", 0.493, 0.6146, 0.5157], ["Hf", 0.5609, 0.9953, 0.8591], ["O", 0.4822, 0.387, 0.3691], ["O", 0.5615, 0.5508, 0.7402], ["Hf", 0.6385, 0.198, 0.6651], ["Y", 0.2728, 0.8286, 0.3086], ["O", 0.7567, 0.3287, 0.6784], ["Hf", 0.5786, 0.5419, 0.3787], ["N", 0.2488, 0.2356, 0.7067], ["O", 0.7031, 0.1401, 0.8318], ["O", 0.9976, 0.2492, 0.6036], ["O", 0.6864, 0.688, 0.4006], ["O", 0.9958, 0.5011, 0.542], ["O", 0.4652, 0.8632, 0.9292], ["Y", 0.1399, 0.5671, 0.4163], ["O", 0.4798, 0.3374, 0.6598], ["O", 0.6241, 0.9233, 0.4257], ["O", 0.3975, 0.8322, 0.4777], ["Y", 0.037, 0.9048, 0.8874], ["Y", 0.8278, 0.5862, 0.272], ["Hf", 0.2696, 0.8353, 0.6201], ["N", 0.1395, 0.9571, 0.4026], ["O", 0.1239, 0.7458, 0.5441], ["Y", 0.5505, 0.7276, 0.8061], ["O", 0.7006, 0.8107, 0.1188], ["O", 0.086, 0.5769, 0.7841], ["Y", 0.3927, 0.2963, 0.8537]]}, "structure_after_r2scan": {"lattice_angstrom": [[11.483, 0.197, -0.019], [0.197, 11.213, 0.118], [-0.019, 0.118, 11.241]], "sites_fractional": [["O", 0.8811, 0.8683, 0.5489], ["Hf", 0.999, 0.8396, 0.4232], ["Hf", 0.8436, 0.2895, 0.1299], ["Hf", 0.7961, 0.7377, 0.959], ["O", 0.365, 0.7026, 0.7021], ["O", 0.647, 0.6349, 0.9576], ["O", 0.1458, 0.8809, 0.1571], ["Hf", 0.3483, 0.2995, 0.2824], ["Hf", 0.2353, 0.0537, 0.7889], ["Y", 0.0721, 0.0457, 0.2364], ["O", 0.571, 0.8965, 0.6817], ["N", 0.8231, 0.3459, 0.9573], ["Hf", 0.1129, 0.2262, 0.9656], ["Y", 0.9878, 0.5004, 0.9506], ["O", 0.8958, 0.6268, 0.0847], ["O", 0.7116, 0.7257, 0.6482], ["O", 0.0363, 0.3386, 0.8422], ["O", 0.127, 0.6319, 0.0245], ["Hf", 0.3796, 0.1942, 0.6017], ["N", 0.517, 0.1232, 0.9828], ["Y", 0.3856, 0.0712, 0.1107], ["Hf", 0.5833, 0.7712, 0.5203], ["O", 0.4899, 0.1313, 0.7404], ["O", 0.2373, 0.1791, 0.1967], ["N", 0.7032, 0.8789, 0.8757], ["Y", 0.9538, 0.6583, 0.6678], ["O", 0.1462, 0.393, 0.0475], ["Y", 0.8938, 0.3402, 0.453], ["O", 0.7762, 0.1112, 0.0884], ["Hf", 0.4114, 0.5167, 0.6503], ["N", 0.0637, 0.0916, 0.8396], ["O", 0.048, 0.2125, 0.3625], ["Y", 0.5151, 0.7723, 0.1068], ["O", 0.7665, 0.0672, 0.6321], ["O", 0.3129, 0.4708, 0.7996], ["N", 0.3, 0.0204, 0.6166], ["N", 0.9025, 0.9526, 0.2989], ["Hf", 0.0859, 0.3232, 0.2229], ["O", 0.3092, 0.1985, 0.4382], ["O", 0.8527, 0.5963, 0.8367], ["N", 0.4232, 0.909, 0.2235], ["Y", 0.2531, 0.66, 0.8638], ["Y", 0.1389, 0.409, 0.6863], ["O", 0.7868, 0.1983, 0.3594], ["Y", 0.5372, 0.4845, 0.0644], ["N", 0.2018, 0.8665, 0.7899], ["Hf", 0.6569, 0.2214, 0.9909], ["O", 0.2768, 0.1439, 0.9444], ["O", 0.5724, 0.1651, 0.4974], ["Hf", 0.8128, 0.943, 0.1426], ["O", 0.4826, 0.1635, 0.2629], ["N", 0.9836, 0.6913, 0.3187], ["Y", 0.9008, 0.2158, 0.7734], ["N", 0.9298, 0.8553, 0.0455], ["O", 0.2605, 0.4915, 0.5559], ["N", 0.0099, 0.1954, 0.1045], ["O", 0.3818, 0.3812, 0.1153], ["N", 0.7164, 0.4312, 0.3922], ["N", 0.6595, 0.322, 0.1523], ["Hf", 0.0416, 0.735, 0.1485], ["N", 0.3812, 0.6236, 0.0294], ["N", 0.2138, 0.4248, 0.289], ["O", 0.908, 0.8143, 0.7855], ["O", 0.5817, 0.6009, 0.2092], ["O", 0.2158, 0.6565, 0.2479], ["Hf", 0.6299, 0.2794, 0.3254], ["Y", 0.7764, 0.0239, 0.4414], ["Y", 0.7115, 0.4693, 0.817], ["Y", 0.1356, 0.128, 0.5141], ["N", 0.929, 0.4108, 0.2413], ["Hf", 0.2581, 0.5279, 0.1226], ["Y", 0.4583, 0.0149, 0.3994], ["O", 0.5687, 0.3649, 0.9084], ["Hf", 0.7612, 0.888, 0.7007], ["O", 0.4921, 0.612, 0.5149], ["Hf", 0.5611, 0.0008, 0.8583], ["O", 0.4805, 0.3914, 0.3568], ["O", 0.5535, 0.554, 0.7463], ["Hf", 0.6401, 0.2056, 0.6611], ["Y", 0.2747, 0.8261, 0.3048], ["O", 0.7574, 0.332, 0.674], ["Hf", 0.5777, 0.5399, 0.3772], ["N", 0.2533, 0.2372, 0.7137], ["O", 0.7037, 0.145, 0.8287], ["O", 0.9958, 0.24, 0.6035], ["O", 0.6816, 0.6859, 0.4027], ["O", 0.9981, 0.4969, 0.546], ["O", 0.4631, 0.8752, 0.9318], ["Y", 0.1365, 0.563, 0.4172], ["O", 0.4814, 0.3398, 0.6546], ["O", 0.6229, 0.9224, 0.4305], ["O", 0.3958, 0.8325, 0.4779], ["Y", 0.0334, 0.9041, 0.8856], ["Y", 0.8175, 0.5925, 0.265], ["Hf", 0.2628, 0.8385, 0.6124], ["N", 0.1415, 0.9508, 0.4125], ["O", 0.1189, 0.7375, 0.5453], ["Y", 0.5448, 0.7319, 0.8088], ["O", 0.7089, 0.806, 0.1241], ["O", 0.0867, 0.5805, 0.7851], ["Y", 0.3985, 0.291, 0.8612]]}, "run_times": ["r²SCAN and HSE06 on the channel's crystal in our DFT code (8 atoms): 8 s on 16 vCPUs (Intel Xeon).", "melt, quench and vibrations of the glass with PET-MAD, 6 runs (101 atoms): 1,711 to 2,421 s each on 4 vCPUs (AMD EPYC).", "r²SCAN relaxation of the glass in our DFT code, 6 runs (101 atoms): 161 to 929 s each on 16 vCPUs (AMD EPYC, Intel Xeon).", "levels of the glass in our DFT code, once with HSE06 and twice with dielectric-dependent PBE0, 6 runs (101 atoms): 604 to 1,437 s each on 16 vCPUs (AMD EPYC, Intel Xeon).", "melt and quench of the insulator on the channel with PET-MAD, 10 runs (274 atoms): 1,039 to 1,547 s each on 16 vCPUs (AMD EPYC).", "r²SCAN relaxation of the stack in our DFT code, 10 runs (370 atoms): 258 to 1,204 s each on 16 vCPUs (Intel Xeon)."]}